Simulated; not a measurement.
{"formula": "DyBi2O4Cl", "space_group": "P4/mmm", "property": "lattice thermal conductivity", "of": {"temperature_K": 300}, "method": {"name": "the phonons' Boltzmann equation with three-phonon, four-phonon and isotope scattering, and wave-like tunnelling between branches, on forces from r²SCAN", "program": "Our DFT code, phono3py 4.13 and FourPhonon 1.3, with our own scripts for the force constants", "known_error": "In our test of r²SCAN near 300 K on 44 crystals that are bonded in three dimensions, it lay typically 13% above single crystals' measured values and 50% above polycrystals', and one in ten was off by a factor of 2."}, "notes": ["The conductivity is a mean over directions, for the perfect lattice as it is at 0 K, whether or not that survives to this temperature.", "The force constants were fitted to the forces in 90 randomly displaced supercells, with Born charges found by perturbation theory in our DFT code with r²SCAN.", "The strongest bonds set the cubic forces' share, which says little of a loosely held atom.", "The carriers' medians are weighted by the heat that each mode carries, and that of the free path needn't be the product of the other two. These medians follow whichever modes still carry the heat, so more scattering can raise them.", "The carriers' speed along a direction is only its part that way, and the figures that name no direction are of the mean.", "Branches are counted from the lowest at each wavevector.", "The phonons' mesh has 1,183 wavevectors, and a listed mode's share of the heat is that of all its equivalent wavevectors together. The modes nearest Γ also stand for the longer waves that the mesh misses, so their shares, and those of the lowest frequencies, depend on the mesh.", "Tunnelling between branches is in the conductivity, and is left out of the shares of the heat and of the medians.", "The 4f levels of Dy, which scatter phonons and hold heat in a real crystal, are left out.", "Wavevectors q are in the reciprocal axes of the conventional cell.", "The vibrations are calculated without spin–orbit coupling, which can shift them with such heavy atoms.", "Our tests of these vibrations against measurement had no crystal with a partly filled 4f shell in the core.", "The remaining notes are on the crystal's structure and ground state.", "Dy is calculated as trivalent, with its 4f electrons held in the core, so their moment and levels are left out. Its PAW file is pslibrary's, regenerated with an added f projector that was set by agreement with VASP.", "The gap in r²SCAN is typically 20 to 30% too narrow, by our tests.", "With spin–orbit coupling a gap in r²SCAN is usually too narrow, so it needn't be nearer the real one than the gap without.", "The ground state's values with spin–orbit coupling are our DFT code's without it, plus the changes that VASP finds in r²SCAN, since our DFT code can't add it with our PAW files that hold 4f electrons in the core."], "caution": "Some of these results are doubtful; see the notes after them.", "values": {"conductivity_W_per_m_K": 6.7, "conductivity_by_axis_W_per_m_K": {"a": 9.5, "b": 9.5, "c": 1.2}, "isotopically_pure_conductivity_W_per_m_K": 6.7, "conductivity_in_100_nm_grains_W_per_m_K": 4.9, "conductivity_by_axis_within_one_100_nm_grain_W_per_m_K": {"a": 7.0, "b": 7.0, "c": 0.86}, "frequency_below_which_heat_is_carried_in_100_nm_grains_cm-1": {"50%": 72, "90%": 329}, "percent_of_heat_by_the_lowest_three_branches_in_100_nm_grains": 59, "lattice_thermal_diffusivity_mm2_per_s": 3.2, "isochoric_heat_capacity_MJ_per_m3_K": 2.12, "heat_carriers": {"median_free_path_nm": 28, "median_speed_km_per_s": 2.1, "median_lifetime_ps": 13, "percent_of_heat_capacity_that_carries_half_the_heat": 2.9}, "heat_carriers_along_the_best_direction": {"median_speed_km_per_s": 2.0, "median_lifetime_ps": 13, "percent_of_heat_capacity_that_carries_half_the_heat": 1.9}, "heat_carriers_along_the_worst_direction": {"median_speed_km_per_s": 1.2, "median_lifetime_ps": 25, "percent_of_heat_capacity_that_carries_half_the_heat": 0.33}, "frequency_below_which_heat_is_carried_cm-1": {"50%": 59, "90%": 310}, "percent_of_heat_by_frequency_cm-1": {"0 to 50": 39, "50 to 100": 39, "100 to 150": 7, "150 to 200": 1, "200 to 250": 1, "250 to 300": 2, "300 to 350": 5, "350 to 400": 3, "over 400": 3}, "percent_of_heat_by_branch": {"1": 20, "2": 27, "3": 21, "4": 7, "5": 4, "6": 1, "7 to 24": 19}, "modes_that_carry_the_most_heat": [{"branch": 2, "at": "q = (1/13, 0, 0)", "equivalent_wavevectors": 4, "frequency_cm-1": 21, "speed_km_per_s": 3.1, "lifetime_ps": 120, "percent_of_heat": 3.7}, {"branch": 3, "at": "q = (1/13, 0, 0)", "equivalent_wavevectors": 4, "frequency_cm-1": 30, "speed_km_per_s": 4.5, "lifetime_ps": 35, "percent_of_heat": 2.3}, {"branch": 3, "at": "q = (1/13, 1/13, 1/7)", "equivalent_wavevectors": 8, "frequency_cm-1": 48, "speed_km_per_s": 4.4, "lifetime_ps": 24, "percent_of_heat": 2.2}, {"branch": 3, "at": "q = (1/13, 0, 1/7)", "equivalent_wavevectors": 8, "frequency_cm-1": 32, "speed_km_per_s": 4.0, "lifetime_ps": 24, "percent_of_heat": 2.0}, {"branch": 2, "at": "q = (2/13, 1/13, 1/7)", "equivalent_wavevectors": 16, "frequency_cm-1": 37, "speed_km_per_s": 2.6, "lifetime_ps": 34, "percent_of_heat": 1.8}, {"branch": 2, "at": "q = (1/13, 0, 1/7)", "equivalent_wavevectors": 8, "frequency_cm-1": 23, "speed_km_per_s": 2.8, "lifetime_ps": 41, "percent_of_heat": 1.7}, {"branch": 3, "at": "q = (1/13, 1/13, 0)", "equivalent_wavevectors": 4, "frequency_cm-1": 47, "speed_km_per_s": 4.7, "lifetime_ps": 28, "percent_of_heat": 1.6}, {"branch": 2, "at": "q = (2/13, 1/13, 0)", "equivalent_wavevectors": 8, "frequency_cm-1": 37, "speed_km_per_s": 2.7, "lifetime_ps": 40, "percent_of_heat": 1.2}], "heat_capacity_weighted_anharmonic_linewidth_percent_of_frequency": 2.7, "cubic_forces_at_classical_thermal_displacements_percent_of_harmonic": 15, "four_phonon_percent_of_heat_carrying_phonons_scattering": 8, "tunnelling_percent_of_conductivity": 3}, "structure": {"cell": {"a": 3.858, "c": 8.976}, "sites": [["Dy", "1a", 0, 0, 0], ["Bi", "2h", 0.5, 0.5, 0.2771], ["O", "4i", 0, 0.5, 0.1534], ["Cl", "1b", 0, 0, 0.5]], "relaxed_in": "r²SCAN", "starting_structure": "a measured one from the Crystallography Open Database"}, "ground_state": {"method": "r²SCAN", "program": "our DFT code", "energy_above_hull_meV_per_atom": 0, "magnetic_order_without_4f_moments": "none"}, "notes_on_the_results": {"notes": ["The conductivity would be 11% higher without four-phonon scattering, and 1% higher in the relaxation-time approximation.", "Our own correction for the longest sound waves, which phono3py's mesh samples poorly, gives 7% of the conductivity.", "The grains' walls are taken to scatter every phonon. The conductivity in grains includes 0.23 W/(m K) of tunnelling, which was calculated again with the walls' scattering added to the modes' widths. The values by axis within one grain include tunnelling.", "Tunnelling isn't calculated again for the mean values without four-phonon scattering and with one isotope of each element, but is held at 0.23 W/(m K).", "By the fitted force constants, the lowest optical mode at Γ is 58 cm⁻¹, moving the atoms mostly perpendicular to c, with 96% of its kinetic energy on Bi; and the lowest mode of the waves that double the cell, at Z, is 21 cm⁻¹, moving the atoms mostly perpendicular to c, with 68% of its kinetic energy on Bi and 24% on Dy. Under 40 cm⁻¹ the fit can be off by tens of cm⁻¹, and can hide a weak instability. A mode can be low because its atoms are heavy, so these shares needn't show which atom is held most loosely.", "A separate calculation of its harmonic spectrum, by frozen waves, found no imaginary mode at its own wavevectors.", "The remaining notes are on the crystal's structure and ground state.", "The ground state's band edges weren't searched for again with spin–orbit coupling, so its gap with that may be too wide."]}, "run_times": {"this_property": ["Drawing of randomly displaced supercells: 1 s on 4 vCPUs (AMD EPYC).", "Our DFT code, r²SCAN single point, 80 runs: from 11 s (24 atoms, 12 k-points) to 38 s (40 atoms, 10 k-points) on 4 vCPUs (AMD EPYC), summing to 30 min.", "Our DFT code, r²SCAN single point, 14 runs: from 10 s (32 atoms, 18 k-points) to 20 s (40 atoms, 3×3×3 k-mesh) on 16 vCPUs (AMD EPYC), summing to 3.1 min.", "Our DFT code, r²SCAN DFPT permittivity and Born charges with their ground state (8 atoms, 100 k-points, 400-point k-mesh for the field's response in a reduced basis, 1,176-point k-mesh for the sum of the electric susceptibility): 2.1 min on 4 vCPUs (AMD EPYC).", "phono3py and FourPhonon, phonon Boltzmann transport with three-phonon scattering and randomly sampled four-phonon processes, after a fit of force constants to given forces (8 atoms, 1,183 three-phonon q-points): 2.2 min on 16 vCPUs (Intel Xeon).", "Together these used 3.5 vCPU-hours."]}}